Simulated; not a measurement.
{"formula": "Ta2Ir2In", "space_group": "P4/mbm", "property": "orbital make-up of the electronic states", "method": {"name": "r²SCAN, with Löwdin's projections of the states", "program": "our DFT code", "known_error": "In our tests on 61 crystals, our DFT code and VASP agreed within 0.05 eV on a centre and 1 point on a share nine times in ten, but another choice of orbitals often changes a share by 10 to 60% of itself, and typically moves a centre by 0.1 eV, or by 0.3 for an early metal's d and 0.7 for a metal's p."}, "notes": ["Our DFT code projects the states on free atoms' orbitals, made orthogonal by Löwdin's method, and our own script averages over energy, so counts and shares are approximate.", "A shell's centre is the mean energy of the middle 80% of its filled states, over all its element's atoms, and its marks are the means around their 10% and 90% points. Its count includes its share of the bonds, so a formally empty shell has one too.", "Energies are from the Fermi level, and states are counted down to −12 eV, or −17 for Ta 5d, In 5s and In 5p. A shell may have gaps between its marks, so its centre is a mean and needn't be a level. Weight in a distant band can pull a mark far out, and the centre too.", "Densities of states are of both spins, and are converged to about 5%, except beside narrow peaks and in dips. Those at the Fermi level are averaged over about 0.1 eV, so beside a steep edge they take in its tail.", "The rest of the states lies in shells that aren't named, such as most elements' outer s, or in no orbital, as between the atoms. Most metals' empty p shells aren't projected on, so their neighbours' counts and shares take in part of that weight.", "These states are calculated without spin–orbit coupling, which would split In 5p, Ir 5d and Ta 5d."], "values": {"filled_shells": {"Ta 5d": {"electrons_per_atom": 3.9, "centre_eV": -3.26, "lower_mark_eV": -6.1, "upper_mark_eV": -0.7}, "Ir 5d": {"electrons_per_atom": 7.9, "centre_eV": -3.74, "lower_mark_eV": -5.7, "upper_mark_eV": -1.8}, "In 5s": {"electrons_per_atom": 1.1, "centre_eV": -6.6, "lower_mark_eV": -9.2, "upper_mark_eV": -2.1}, "In 5p": {"electrons_per_atom": 2.4, "centre_eV": -3.82, "lower_mark_eV": -7.5, "upper_mark_eV": -0.8}}, "states_at_the_fermi_level_per_eV_per_atom": 0.49, "mean_states_per_eV_per_atom_in_ranges_from_the_fermi_level": {"−1.5 to 0 eV": 0.54, "−0.3 to 0 eV": 0.44, "0 to 0.3 eV": 0.5, "0 to 1.5 eV": 0.56}, "shares_at_the_fermi_level_percent": {"Ta 5d": 55, "Ir 5d": 22, "In 5p": 8, "In 5s": 2, "the rest": 13}, "states_at_the_fermi_level_per_eV_per_atom_of_its_element": {"Ta 5d": 0.66, "Ir 5d": 0.27, "In 5s": 0.054, "In 5p": 0.2}}, "structure": {"cell": {"a": 7.726, "c": 2.925}, "sites": [["Ta", "4g", 0.1611, 0.6611, 0], ["Ir", "4h", 0.369, 0.869, 0.5], ["In", "2b", 0, 0, 0.5]], "relaxed_in": "r²SCAN", "starting_structure": "a calculated one from the Alexandria database"}, "ground_state": {"method": "r²SCAN", "program": "our DFT code", "energy_above_hull_meV_per_atom": 46, "magnetic_order": "none"}, "notes_on_the_results": {"notes": ["Within 1.5 eV of the Fermi level the density of states, per eV and atom and averaged over about 0.1 eV, is highest (0.99) at +1.25 eV. Within 1.5 eV of the Fermi level it is lowest (0.36) at +0.40 eV."]}, "run_times": {"this_property": ["Our DFT code, r²SCAN single point with density of states (10 atoms, 300 k-points, 1,782-point k-mesh for the density of states): 20 s on 16 vCPUs (AMD EPYC)."]}}